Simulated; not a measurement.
{"formula": "Li2TlCeBr6", "space_group": "R3", "property": "band gap", "method": {"name": "HSE06, without phonons or spin–orbit coupling", "program": "dft", "known_error": "We have no test on such magnets, and in our tests on 44 magnetic insulators of 3d metals HSE06 missed the measured gap by 0.7 eV on average."}, "notes": ["Spin–orbit coupling, which is left out, may narrow this gap.", "In our tests on 202 insulators with thallium, it took 0.15 eV off the gap in the median, and up to 1.0.", "Coordinates of k are in the reciprocal axes of the conventional cell.", "The remaining notes are on the crystal's structure and ground state.", "r²SCAN+U can choose the wrong magnetic order, or give one to a crystal that really has none."], "caution": "The crystal's structure or ground state is in some doubt; see the notes after the results.", "values": {"band_gap_eV": 4.38, "gap_type": "direct", "valence_top_at": "zone-boundary point k = (0, 0, 1.5)", "conduction_bottom_at": "zone-boundary point k = (0, 0, 1.5)", "least_direct_gap_eV": 4.38, "band_gap_with_spin_orbit_eV": null, "sizes_of_the_largest_moments_within_atomic_spheres_μB": {"Ce": 0.99}}, "structure": {"cell": {"a": 7.35, "c": 19.606}, "sites": [["Li", "3a", 0, 0, 0], ["Li", "3a", 0, 0, 0.4917], ["Tl", "3a", 0, 0, 0.213], ["Ce", "3a", 0, 0, 0.6906], ["Br", "9b", 0.005, 0.5796, 0.2566], ["Br", "9b", 0.0304, 0.3334, 0.0869]], "relaxed_in": "r²SCAN+U (U = 1 eV on Ce)", "starting_structure": "a calculated one from the Alexandria database"}, "ground_state": {"method": "r²SCAN+U", "program": "dft", "energy_above_hull_meV_per_atom": 50, "band_gap_eV": 2.13, "band_gap_with_spin_orbit_eV": 2.04, "magnetic_order": "ferromagnetic", "kind_of_order_is_decided_in_this_method": false}, "notes_on_the_results": {"notes": ["Both edges belong to the majority spin.", "HSE06 with spin–orbit coupling isn't set up here for magnets. The change that the coupling makes in r²SCAN+U would leave a gap of 4.29 eV, but what it does to this partly filled shell there needn't hold in HSE06.", "The remaining notes are on the crystal's structure and ground state.", "The magnetic order is undecided, since the lowest states are too close to rank with confidence. The spins lie 7.4 Å or more apart and hardly couple, so they would be paramagnetic at all but the lowest temperatures."]}, "run_times": {"this_property": ["HSE06 single point with band energies (10 atoms, 3×3×3 k-mesh, bands at 5 k-points, spin-polarised): 2.5 min on 16 vCPUs (AMD EPYC)."]}}